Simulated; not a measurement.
{"formula": "Cd4ZnO5", "space_group": "I4", "property": "lattice thermal conductivity", "of": {"temperature_K": 600}, "method": {"name": "the phonons' Boltzmann equation with three-phonon, four-phonon and isotope scattering, and wave-like tunnelling between branches, on forces from r²SCAN", "program": "The DFT code, phono3py 4.13 and FourPhonon 1.3, with our own scripts for the force constants", "known_error": "In our tests near 300 K, some in PBEsol, crystals that were too anharmonic for this method or had imaginary modes came out at 0.3 to 4 times the measured value."}, "notes": ["Cd and Zn are ordered here on sites with like surroundings, over which a real sample may mix them at random. The conductivity is the ordered model's. Scattering by disorder is left out, so the disordered alloy's may be several times lower, above all where it mixes unlike masses.", "An element's sites are numbered in the order in which the structure lists them.", "Wavevectors q are in the reciprocal axes of the conventional cell.", "The remaining notes are on the crystal's structure and ground state.", "The gap of an oxide of Zn, Cd, In or tetravalent Sn in r²SCAN is often half the real one."], "caution": "Some of these results are doubtful; see the notes after them.", "values": {"conductivity_W_per_m_K": null}, "structure": {"cell": {"a": 7.285, "c": 4.677}, "sites": [["Cd", "8c", 0.0985, 0.2977, 0], ["Zn", "2a", 0, 0, 0.4823], ["O", "2a", 0, 0, 0.0239], ["O", "8c", 0.0885, 0.2823, 0.5037]], "relaxed_in": "r²SCAN", "starting_structure": "a calculated one from the Alexandria database"}, "ground_state": {"method": "r²SCAN", "program": "dft", "energy_above_hull_meV_per_atom": 51, "magnetic_order": "none"}, "notes_on_the_results": {"notes": ["The conductivity isn't settled, since at 600 K the calculated widths of its phonons are on average 28.3% of their frequencies, counting none as over 100%, and we trust this perturbation theory only up to 8%. The fitted force constants give no imaginary phonon.", "The solution itself came to 1.41 W/(m K), as a mean over directions. That and the figures below may be far off, and count as no values. In our tests, crystals that were too anharmonic mostly came out at 0.4 to 0.9 times their measured conductivities, but CuI at 4 times. The force constants were fitted to the forces in 142 randomly displaced supercells, without the long-range forces of Born charges, for which the crystal's gap in r²SCAN is too narrow.", "By direction, the solution came to 1.48 W/(m K) in the plane of a and b, and 1.28 along c.", "The heat capacity is 3.23 MJ/(m³ K). In displacements as large as classical thermal motion's, the cubic forces are 29% of the harmonic ones. The strongest bonds set that figure, which says little of a loosely held atom. Over all the modes, most of which carry little heat, the phonons' widths are on average 28.3% of their frequencies. Four-phonon collisions make 25% of the scattering of those that carry the heat.", "Half of the heat is carried by phonons below 50 cm⁻¹, and nine tenths below 195, in a spectrum that reaches 493. Half is carried by free paths of over 6.1 nm, in modes that hold 0.56% of the heat capacity. Half is carried by phonons that are faster than 2.5 km/s, and half by those that live longer than 2.2 ps. These medians follow whichever modes still carry the heat, so more scattering can raise them.", "By frequency, in steps of 50 cm⁻¹ from zero, the shares of the heat are 50, 29, 8, 3, 1, 2 and 3%, with 4% above 350. By branch, counted from the lowest at each wavevector, the first 6 carry 14, 46, 18, 1, 1 and 0%, and the other 24 together 19%.", "These are the 8 modes with the largest shares of the heat on this mesh of 882 wavevectors, each with its number of equivalent wavevectors, its frequency, speed and lifetime, and their joint share: branch 2 at q = (0, 0, 1/9), ×2, 22 cm⁻¹, 2.5 km/s, 52 ps, 7.3%; branch 2 at q = (1/7, 0, 0), ×4, 17 cm⁻¹, 2.6 km/s, 25 ps, 5.6%; branch 3 at q = (1/7, 0, 0), ×4, 35 cm⁻¹, 5.2 km/s, 5.4 ps, 5.0%; branch 2 at q = (1/7, 0, 1/9), ×8, 26 cm⁻¹, 2.5 km/s, 8.0 ps, 3.4%; branch 3 at q = (1/7, 1/7, 0), ×4, 49 cm⁻¹, 5.1 km/s, 3.6 ps, 2.9%; branch 1 at q = (1/7, 0, 0), ×4, 16 cm⁻¹, 2.6 km/s, 12 ps, 2.8%; branch 3 at q = (1/7, 0, 1/9), ×8, 50 cm⁻¹, 4.8 km/s, 1.3 ps, 2.1%; branch 2 at q = (1/7, 1/7, 1/9), ×8, 32 cm⁻¹, 2.5 km/s, 4.6 ps, 1.7%. The modes nearest Γ also stand for the longer waves that the mesh misses, so their shares, and those of the lowest frequencies, depend on the mesh. The four-phonon rates are sampled at random, so the lifetime and share of a mode that is scattered mostly that way can be far off.", "It would be 24% higher without four-phonon scattering, the same with one isotope of each element, and the same by relaxation times, which treat every collision as resisting the flow. Tunnelling between modes gives 48% of it, or 0.67 W/(m K), which is left out of the shares of the heat above. Our own correction for the longest sound waves, which phono3py's mesh samples poorly, gives 8% of the conductivity. In grains of 100 nm, whose walls scatter every phonon, it is 1.30 W/(m K), or 92% as much. That includes 0.67 W/(m K) of tunnelling, which was calculated again with the walls' scattering added to the modes' widths. Of the heat in those grains, tunnelling aside, half is carried below 60 cm⁻¹ and nine tenths below 279, and the lowest three branches carry 74%. With tunnelling, the conductivity within such a grain is 1.38 W/(m K) along a, 1.38 along b and 1.14 along c. Tunnelling isn't calculated again for the mean values without four-phonon scattering and with one isotope of each element, but is held at 0.67 W/(m K).", "By the fitted force constants, the lowest optical mode at Γ is 116 cm⁻¹, moving the atoms mostly perpendicular to c, with 98% of its kinetic energy on Cd; and the lowest mode of the waves that double the cell, at q = (1/2, 0, 1/2), is 53 cm⁻¹, with 51% of its kinetic energy on Zn, 31% on O (22% on O1) and 18% on Cd. A mode can be low because its atoms are heavy, so these shares needn't show which atom is held most loosely.", "At 600 K its phonons are strongly damped. Heat then also shifts their frequencies, which is left out, and can change the value by a third or more.", "A separate calculation of its harmonic spectrum, by frozen waves, found no imaginary mode at its own wavevectors."]}, "run_times": {"this_property": ["Drawing of randomly displaced supercells: 2 s on 4 vCPUs (AMD EPYC).", "r²SCAN single point, 146 runs: from 13 s (30 atoms, 48 k-points) to 53 s (50 atoms, 4×4×4 k-mesh) on 16 vCPUs (AMD EPYC), summing to 60 min.", "phono3py and FourPhonon, phonon Boltzmann transport with three-phonon scattering and randomly sampled four-phonon processes, after a fit of force constants to given forces (10 atoms, 882 three-phonon q-points): 2.8 min on 16 vCPUs (AMD EPYC).", "Together these used 17 vCPU-hours."]}}